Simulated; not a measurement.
{"formula": "Na5Hf2F13", "space_group": "C2/m", "property": "dielectric response", "method": {"name": "r²SCAN perturbation theory, at 0 K", "program": "dft", "known_error": "In our tests against measurements, in r²SCAN, electronic permittivities under 5, in transition metals' compounds, were typically 10% off (4 crystals), and static ones under 20 were 4% off (85, mostly measured at room temperature)."}, "notes": ["The indices and the reflectance, at normal incidence, hold well below the gap and above the vibrations, and the polarisability is by Clausius and Mossotti's relation. A single permittivity is a mean over directions, and the single index and the reflectance follow from the mean electronic permittivity. The principal indices are listed lowest first, and the birefringence is their spread.", "Tensors have x along a and y in the plane of a and b, and a Born tensor is that of the atom at its site's listed position, with a row for each direction of the field. An element's sites are numbered in the structure's order.", "The listed frequencies are harmonic, at Γ and transverse, with each degenerate set given once. Stability away from Γ wasn't calculated.", "The values leave out spin–orbit coupling.", "The remaining notes are on the crystal's structure and ground state.", "The gap of a halide in r²SCAN is typically 25 to 35% too narrow, by our tests."], "structure": {"cell": {"a": 11.526, "b": 5.476, "c": 8.376, "beta": 97.25}, "sites": [["Na", "2a", 0, 0, 0], ["Na", "4i", 0.164, 0, 0.4278], ["Na", "4i", 0.2777, 0, 0.8456], ["Hf", "4i", 0.4268, 0, 0.2558], ["F", "2d", 0, 0.5, 0.5], ["F", "8j", 0.0619, 0.2618, 0.2498], ["F", "8j", 0.1337, 0.2741, 0.9303], ["F", "8j", 0.1814, 0.2624, 0.6429]], "relaxed_in": "r²SCAN", "starting_structure": "a measured one from the Crystallography Open Database"}, "values": {"static_permittivity": 6.35, "electronic_permittivity": 2.02, "ionic_permittivity": 4.33, "refractive_index": 1.42, "principal_refractive_indices": [1.416, 1.422, 1.425], "birefringence": 0.009, "reflectance_below_the_gap": 0.03, "electronic_polarisability_Å3_per_formula_unit": 15.9, "static_permittivity_tensor": [[5.81, 0, -0.04], [0, 6.77, 0], [-0.04, 0, 6.46]], "electronic_permittivity_tensor": [[2.01, 0, 0], [0, 2.02, 0], [0, 0, 2.03]], "born_charges_e": [{"site": "Na1", "mean": 1.08, "tensor": [[0.91, 0, -0.14], [0, 1.23, 0], [-0.16, 0, 1.1]]}, {"site": "Na2", "mean": 1.1, "tensor": [[1.12, 0, 0], [0, 1.12, 0], [-0.01, 0, 1.07]]}, {"site": "Na3", "mean": 1.09, "tensor": [[1.19, 0, 0.05], [0, 1.03, 0], [0.08, 0, 1.05]]}, {"site": "Hf", "mean": 4.22, "tensor": [[4.03, 0, 0.07], [0, 4.23, 0], [0.07, 0, 4.39]]}, {"site": "F1", "mean": -1.22, "tensor": [[-0.76, 0, -0.52], [0, -0.54, 0], [-0.49, 0, -2.36]]}, {"site": "F2", "mean": -1.06, "tensor": [[-1.27, 0.41, -0.02], [0.48, -1.15, 0], [0.05, -0.05, -0.77]]}, {"site": "F3", "mean": -1.04, "tensor": [[-0.78, 0.13, -0.14], [0.15, -1.07, 0.37], [-0.18, 0.41, -1.26]]}, {"site": "F4", "mean": -1.07, "tensor": [[-1.16, 0.37, 0.26], [0.42, -1.15, -0.24], [0.22, -0.17, -0.91]]}], "infrared_active_frequencies_cm-1": [53, 73, 96, 107, 120, 121, 154, 167, 172, 185, 203, 209, 223, 234, 250, 255, 256, 269, 278, 292, 292, 341, 367, 370, 429, 449, 449, 458, 483, 586], "permittivity_that_each_adds": [0.01, 0.66, 0.36, 0.0, 0.0, 0.19, 0.0, 0.3, 0.06, 0.1, 0.08, 0.58, 0.08, 0.15, 0.48, 0.35, 0.11, 0.0, 0.15, 0.01, 0.02, 0.02, 0.0, 0.05, 0.07, 0.1, 0.14, 0.14, 0.09, 0.01], "other_optical_frequencies_cm-1": [69, 83, 100, 114, 134, 153, 158, 164, 178, 185, 185, 198, 218, 220, 261, 265, 266, 275, 318, 336, 363, 392, 445, 451, 460, 498, 557], "highest_polar_longitudinal_frequency_cm-1": 596}, "ground_state": {"method": "r²SCAN", "program": "dft", "energy_above_hull_meV_per_atom": 0, "magnetic_order": "none"}, "notes_on_the_results": {"notes": ["Of the 4.33 that the ions add to the mean permittivity, 0.66 comes from the vibration at 73 cm⁻¹ (kinetic energy 88% F and 12% Na), 0.58 from that at 209 cm⁻¹ (72% Na and 27% F) and 0.48 from that at 250 cm⁻¹ (58% F, 29% Na and 12% Hf). The polar vibrations' mean frequency, weighted by what each adds and taken over inverse squares, is 136 cm⁻¹.", "The lowest optical vibration's kinetic energy is 87% F and 11% Na, and the highest one's 99% F.", "The structure's symmetry forbids piezoelectricity."]}, "run_times": {"this_property": ["r²SCAN DFPT Γ-point phonons, permittivity and Born charges with their ground state (20 atoms, 36 k-points, further k-points of its own for the field's response): 45 s on 16 vCPUs (Intel Xeon)."]}}